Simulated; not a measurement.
{"formula": "InSnSb", "space_group": "Cm", "property": "Mössbauer parameters", "of": {"nucleus": "121Sb"}, "method": {"name": "r²SCAN+rVV10", "program": "dft", "known_error": "In our tests its isomer shifts missed 16 measured ones by 0.5 mm/s on average, and its quadrupole couplings missed 83 measured ones of various elements, three of them Sb's, by 10% in the median."}, "notes": ["The parameters are for atoms at rest. Velocities are for the γ ray of 37.13 keV. The coupling is eQVzz, for the ground level's tabulated quadrupole moment Q of −543 mb (Stone, IAEA, INDC(NDS)-0833, 2021). A site's number counts its element's sites in the structure's order.", "The isomer shift is against InSb, from the density at the nucleus by a straight line that is fitted to the measured shifts of 16 sites. In our tests that line put InSb itself at +0.47 mm/s, and not at zero. How well it ranks similar crystals hasn't been tested.", "Spin–orbit coupling is left out, which can move the gradients at and beside In, Sn and Sb. In our tests it moved some heavy elements' by next to nothing, and Bi's in Bi₂Se₃ by over half."], "caution": "Some of these results are doubtful; see the notes after them.", "structure": {"cell": {"a": 6.668, "b": 5.902, "c": 8.603, "beta": 104.01}, "sites": [["In", "2a", 0, 0, 0], ["In", "2a", 0.0835, 0, 0.5999], ["Sn", "2a", 0.3408, 0, 0.3398], ["Sn", "2a", 0.4362, 0, 0.9349], ["Sb", "2a", 0.6546, 0, 0.6736], ["Sb", "2a", 0.763, 0, 0.2632]], "relaxed_in": "r²SCAN+rVV10", "starting_structure": "a calculated one from the Alexandria database"}, "values": {"sites": {"Sb1": {"isomer_shift_mm_per_s": -1.66, "quadrupole_coupling_mm_per_s": -3.58, "Vzz_1e21_V_per_m2": 8.16, "asymmetry": 0.31, "Vzz_axis": "at 57° to its shortest bond (to Sn)"}, "Sb2": {"isomer_shift_mm_per_s": -1.83, "quadrupole_coupling_mm_per_s": 2.49, "Vzz_1e21_V_per_m2": -5.69, "asymmetry": 0.31, "Vzz_axis": "towards a neighbouring In"}}, "mean_isomer_shift_mm_per_s": -1.74}, "ground_state": {"method": "r²SCAN+rVV10", "program": "dft", "energy_above_hull_meV_per_atom": 137, "magnetic_order": "none"}, "notes_on_the_results": {"notes": ["At Sb2, a coarser mesh of k-points changes the quadrupole coupling by 0.19 mm/s.", "By Löwdin's projections, Sb1's valence shell holds 1.62 s and 3.26 p electrons, of which the p orbital along the axis of Vzz holds 1.04 electrons, and the two across it 1.11 each on average; Sb2's valence shell holds 1.66 s and 3.24 p electrons, of which the p orbital along the axis of Vzz holds 1.12 electrons, and the two across it 1.06 each on average. These counts move charge from anions to cations, so they compare only between sites with like neighbours, and to about 0.03 electron. In our tests an imbalance of under 0.2 electron followed the gradient poorly. In a few test crystals an s electron was worth about −19 mm/s of shift, and a p electron +1."]}, "run_times": {"this_property": ["r²SCAN+rVV10 single point with electric field gradients, 2 runs (6 atoms): 23 s (2,527 k-points) and 27 s (1,176 k-points) on 16 vCPUs.", "r²SCAN+rVV10 single point (6 atoms, 605 k-points): 29 s on 16 vCPUs (Intel Xeon).", "Together these used 21 vCPU-minutes."]}}